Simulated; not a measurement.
{"formula": "YCuSi", "space_group": "P6_3/mmc", "property": "relaxed structure and formation energy", "method": {"name": "r²SCAN", "program": "our DFT code", "known_error": "On alloys and other crystals with few anions or none in our tests, it missed measured formation enthalpies by 0.05 eV per atom and volumes by 1.5% on average. Its competing phases and elements may have used any of our builds. Put on one zero, their energies agreed within 0.13 meV per atom in nine of ten, but about one magnetic run in fifty ended in another state."}, "notes": ["The hull is built from a list of measured and predicted phases of these elements, in the same method. Most of those were relaxed by a learned potential and then loosely by DFT, which in a few left the potential's cell as it was.", "In our tests the cohesive energies of 22 transition metals missed by 0.4 eV per atom on average, and a compound carries its elements' errors in proportion.", "The states at the Fermi level are averaged over about 0.1 eV.", "The formation energy is relative to hcp Y (ferromagnetic in r²SCAN, unlike the real metal; the moments lower that metal by about 40 meV per Y atom), fcc Cu and diamond Si."], "values": {"formation_energy_eV_per_atom": -0.736, "energy_above_hull_meV_per_atom": 0, "cohesive_energy_eV_per_atom": 4.96, "band_gap_eV": 0.0, "states_at_fermi_level_per_eV_per_atom": 0.41, "unenhanced_sommerfeld_coefficient_mJ_per_K2_per_mol_of_atoms": 0.97, "density_g_per_cm3": 5.37, "volume_Å3_per_atom": 18.61, "magnetic_order": "none", "dimensions_of_bonding": 3, "is_polar": false, "nearest_neighbours_Å": {"Cu–Si": 2.37, "Y–Cu": 3.05}, "neighbours": {"Y": "6 Cu at 3.05 Å and 6 Si at 3.05 Å", "Cu": "3 Si at 2.37 Å and 6 Y at 3.05 Å", "Si": "3 Cu at 2.37 Å and 6 Y at 3.05 Å"}, "shortest_distances_of_other_pairs_Å": {"Y–Y": 3.84}, "lowest_mixture_of_other_formulas": [{"formula": "Y3Cu2Si4", "space_group": "C2/m", "share_of_atoms": 0.5, "formation_energy_eV_per_atom": -0.794, "structure_is_from": "Alexandria"}, {"formula": "Y3Cu4Si2", "space_group": "C2/m", "share_of_atoms": 0.5, "formation_energy_eV_per_atom": -0.546, "structure_is_from": "Alexandria"}], "energy_above_that_mixture_meV_per_atom": -66}, "measured": ["Measured at an unlisted temperature: a = 4.147 Å and c = 7.448 Å (Iandelli, Journal of the Less-Common Metals 90, 121, 1983; COD 1542223). The relaxed volume is 0.7% larger.", "Measured: volume 18.49 Å³/atom (diffraction)."], "structure": {"cell": {"a": 4.098, "c": 7.679}, "sites": [["Y", "2a", 0, 0, 0], ["Cu", "2c", "1/3", "2/3", 0.25], ["Si", "2d", "1/3", "2/3", 0.75]], "relaxed_in": "r²SCAN", "before_relaxation": {"source": "a calculated one from the Open Quantum Materials Database", "space_group": "Pnma", "cell": {"a": 6.986, "b": 4.186, "c": 7.349}, "sites": [["Y", "4c", 0.0002, 0.25, 0.2083], ["Cu", "4c", 0.1838, 0.25, 0.5766], ["Si", "4c", 0.2842, 0.25, 0.9055]]}}, "notes_on_the_results": {"notes": ["DFT reaches this structure both by itself and after a learned potential has taken the relaxation's first steps. No distortion of lower symmetry was looked for, except any that an order of spins or orbitals brings, so the crystal may be unstable against one.", "The crystal's relaxation began in space group Pnma with 12 atoms in the primitive cell, and ended within 0.03 Å of the higher symmetry of space group P6_3/mmc.", "An estimate puts this formula's other structure higher. It rests on a stored DFT result in ABINIT's r²SCAN, shifted by a fit to the scale of our DFT code's r²SCAN. Only the shift depends on a structure that a learned potential relaxed. The nearest is in space group P-6m2, and is estimated to lie about 25 meV per atom higher.", "The relaxed crystal is itself among the listed phases, one from the Materials Project, and the Materials Project or the COD lists a sample in its space group.", "No lower state came from starting with parallel spins."]}, "run_times": {"relaxation_and_ground_state": ["The learned potential PET-MAD, first guess at the structure, which DFT may not use (12 atoms): 12 s on 4 vCPUs (AMD EPYC).", "Our DFT code, r²SCAN single point, 10 runs: from 7 s (6 atoms, 108 k-points, spin-polarised) to 33 s (12 atoms, 160 k-points, spin-polarised, light settings) on 4 vCPUs (Intel Xeon), summing to 3.1 min.", "Our DFT code, r²SCAN relaxation, 2 runs (12 atoms): 13 s (168 k-points, 7 steps) and 14 s (400 k-points, 2 steps) on 16 vCPUs (Intel Xeon).", "Our DFT code, r²SCAN relaxation, 3 runs: from 9 s (6 atoms, 405 k-points, 4 steps) to 35 s (12 atoms, 72 k-points, 7 steps) on 4 vCPUs (Intel Xeon), summing to 57 s.", "Our DFT code, r²SCAN single point with band energies (6 atoms, 500 k-points, bands at 168 k-points): 15 s on 4 vCPUs (Intel Xeon).", "Together these used 25 vCPU-minutes."]}}